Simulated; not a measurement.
{"formula": "W2SeS3", "space_group": "Pm", "property": "point defect", "of": {"defect": "N on S's site", "site": ["S", "1b", 0.3274, 0.5, 0.2443]}, "method": {"name": "r²SCAN+rVV10 supercell at one k-point, searched from several starting structures in PBEsol, corrected for its size, and set against HSE06's band edges", "program": "VASP 6.6.1, with our DFT code for the band edges and the permittivity, and pydefect 0.10.1 for the correction", "known_error": "Twenty-four acceptors' levels were 0.26 eV from measured ones on average, and mostly too deep; formation energies were 0.5 eV off for Schottky and Frenkel pairs, nearly all in halides, and a like calculation of neutral oxygen vacancies was 0.8 eV off."}, "notes": ["Only the nearest neighbours are listed, so longer bonds may be left out.", "The remaining notes are on the crystal's structure and ground state.", "The gap in r²SCAN+rVV10 is typically 20 to 30% too narrow, by our tests.", "With spin–orbit coupling a gap in r²SCAN+rVV10 is usually too narrow, so it needn't be nearer the real one than the gap without."], "caution": "The crystal's structure or ground state is in some doubt; see the notes after the results.", "values": {"host_band_gap_eV": 1.54, "stable_charges": [0, -1], "transition_levels": [{"charges": "0/-1", "above_valence_band_eV": 0.09, "below_conduction_band_eV": 1.44, "kind": "shallow acceptor"}], "formation_energy_with_fermi_level_at_valence_band_top_eV": {"0": 1.44, "-1": 1.53}, "formation_energy_with_fermi_level_in_mid_gap_eV": 0.76, "growth_for_these_energies": {"favours_the_defect": "most", "chemical_potentials_from_elements_at_0_K_eV": {"N": -1.03, "S": -1.36}, "in_equilibrium_with": ["N₂ gas at 1000 K and 1 bar", "solid WSe₂ from the Materials Project", "solid WN from OQMD"]}}, "structure": {"cell": {"a": 5.544, "b": 3.204, "c": 7.343, "beta": 120.31}, "sites": [["W", "1a", 0, 0, 0], ["W", "1b", 0.4943, 0.5, 0.9994], ["Se", "1a", 0.8442, 0, 0.2696], ["S", "1a", 0.5032, 0, 0.758], ["S", "1b", -0.0016, 0.5, 0.7539], ["S", "1b", 0.3274, 0.5, 0.2443]], "relaxed_in": "r²SCAN+rVV10", "starting_structure": "a calculated one from the Open Quantum Materials Database"}, "ground_state": {"method": "r²SCAN+rVV10", "program": "our DFT code", "energy_above_hull_meV_per_atom": 3, "magnetic_order": "none"}, "notes_on_the_results": {"notes": ["Charges from +1 to −1 were calculated, in a supercell of 48 atoms whose images lie 9.7 Å apart. There, at one mean-value k-point, away from Γ, VASP relaxed eight defect structures with PBEsol, and then, with r²SCAN+rVV10, the best at each charge that the defect held. A relaxation stops, often at its first step in the second functional, once it is predicted to gain under 4 meV more in the first or 8 meV in the second, and that gain is counted. One that runs out of steps may have up to 50 meV left. The size correction (after Kumagai and Oba) uses a static permittivity of 5.7 to 13.7 by axis. Of three sites it is on the one that is lowest at a charge of −1, by 0.11 and 0.11 eV in PBEsol. Its other charges were started only there, and on another site its levels may differ.", "Aligned by the mean electrostatic potential, HSE06's valence-band top lies 0.22 eV below r²SCAN+rVV10's, and its conduction-band bottom 0.18 eV above r²SCAN+rVV10's, whose gap is 1.13 eV with the supercell's settings. These values leave out spin–orbit coupling, which narrows the ground state's gap by 0.13 eV. Unless it is said below, a deep level stays put while those edges move, so its depth changes by that edge's shift.", "The level (0/−1) is shallow: no deeper state of its hole was found by a search that began in PBEsol, and a hydrogen-like model with a calculated band mass of 0.72 free-electron masses binds it by roughly 0.094 eV.", "At a charge of −1, it has 3 W at 2.03 Å, where S had 3 W at 2.41 Å, and lies 0.5 Å off the site.", "These energies put the crystal 3 meV per atom above its competing phases of other formulas, which is within the functional's error, so it is taken as level with them, which narrows the chemical potentials' range or fixes them.", "N₂ is taken as no richer than at 1000 K and 1 bar, and all else is at 0 K. With the Fermi level less than 0.01 eV below the conduction-band bottom its energy is below zero, so it would form until it had pushed the Fermi level back.", "The remaining notes are on the crystal's structure and ground state.", "The crystal's relaxation moved far from the starting structure."]}, "run_times": {"this_property": ["Our DFT code, r²SCAN single point, 2 runs (6 atoms): 7 s (72 k-points) and 13 s (320 k-points) on 4 vCPUs (AMD EPYC).", "Our DFT code, r²SCAN single point with band energies, 3 runs (6 atoms): from 6 s (180 k-points, bands at 4 k-points) to 18 s (72 k-points, bands at 165 k-points) on 4 vCPUs (AMD EPYC), summing to 33 s.", "Our DFT code, HSE06 single point with band energies (6 atoms, 144 k-points, bands at 3 k-points): 67 s on 16 vCPUs (AMD EPYC).", "Our DFT code, r²SCAN DFPT Γ-point phonons, permittivity and Born charges with their ground state (6 atoms, 140 k-points, further k-points of its own for the field's response): 30 s on 16 vCPUs (AMD EPYC).", "pydefect, finite-size charge corrections, 7 runs: 2 to 3 s each on 4 vCPUs (AMD EPYC), summing to 17 s.", "Its runs, timed or not, include those on the perfect crystal, and any on an element, but not those behind its hull of competing phases."]}}